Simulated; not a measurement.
{"formula": "FePtTe4", "space_group": "P2/m", "property": "one free layer's structure and bands, and the energy to peel it off the crystal", "method": {"name": "r²SCAN+rVV10", "program": "dft", "known_error": "Layers with moments or a Hubbard U are all but untested against measurement, and in our tests of r²SCAN+rVV10 on others its exfoliation energies lay within the wide scatter of measurements for three crystals and 35% under the one measurement for a fourth, and of gapless layers only graphene has been compared, whose work function it put 0.3 eV too low."}, "notes": ["Energies are for each Å² that the layer has in the crystal.", "The layer's values leave out spin–orbit coupling.", "The free layer keeps the order of spins that it has within the crystal, and no other was tried.", "r²SCAN can give a metal moments that the real one lacks, so the layer's may be false, and so may the bands that it has with them.", "The shortest contact between the crystal's layers is Te–Te.", "The layer was relaxed with about 14 Å of vacuum between its images, keeping its symmetry, and wasn't tested for distortions or unstable vibrations. Its cell is converged to about 0.3% by its stress, with any steps made between relaxations in fixed cells.", "The space group and the ground state are the bulk crystal's, as are the sizes of the errors in the later notes, though their warnings about the method hold for the layer too.", "The remaining notes are on the crystal's structure and ground state.", "r²SCAN+rVV10 can give a metal moments that are too large, or that the real one lacks, and can choose the wrong order."], "caution": "Some of these results are doubtful; see the notes after them.", "values": {"exfoliation_energy_meV_per_Å2": 30.5, "exfoliation_energy_meV_per_atom": 137, "layer_band_gap_eV": 0.0, "layer_states_at_fermi_level_per_eV_per_atom": 0.29, "layer_band_overlap_eV": 0.43, "layer_work_function_eV": 4.83, "layer_magnetic_order": "antiferromagnetic", "layer_thickness_between_outermost_nuclei_Å": 2.91, "layer_strain_when_freed_percent": {"least": -3.1, "greatest": -2.2}, "layer_spacing_in_the_crystal_Å": 5.47, "shortest_contact_between_layers_Å": 3.55}, "structure": {"free_layer": {"layer_group_in_its_standard_setting": "p2/m11", "cell": {"a": 7.66, "b": 7.723, "gamma": 119.73}, "columns": ["element", "x", "y", "height_Å", "moment_within_its_sphere_μB"], "atoms": [["Fe", 0.0, 0.0, 0.0, 2.3], ["Fe", 0.5, 0.0, 0.0, -2.3], ["Pt", 0.0, 0.5, 0.0, 0.0], ["Pt", 0.5, 0.5, 0.0, 0.0], ["Te", 0.1631, 0.3263, -1.457, -0.03], ["Te", 0.6631, 0.3263, -1.457, 0.03], ["Te", 0.1683, 0.8366, -1.443, 0.0], ["Te", 0.6683, 0.8366, -1.443, 0.0], ["Te", 0.3317, 0.1634, 1.443, 0.0], ["Te", 0.8317, 0.1634, 1.443, 0.0], ["Te", 0.3369, 0.6737, 1.457, 0.03], ["Te", 0.8369, 0.6737, 1.457, -0.03]], "relaxed_in": "r²SCAN+rVV10"}, "bulk_crystal": {"cell": {"a": 5.472, "b": 3.951, "c": 6.856, "beta": 89.61}, "sites": [["Fe", "1a", 0, 0, 0], ["Pt", "1f", 0, 0.5, 0.5], ["Te", "2m", 0.2534, 0, 0.3273], ["Te", "2n", 0.2472, 0.5, 0.8395]], "relaxed_in": "r²SCAN+rVV10", "starting_structure": "a calculated one from the Alexandria database"}}, "ground_state": {"method": "r²SCAN+rVV10", "program": "dft", "energy_above_hull_meV_per_atom": 47, "magnetic_order": "antiferromagnetic", "kind_of_order_is_decided_in_this_method": false}, "notes_on_the_results": {"notes": ["The layer's bands overlap only slightly, and the method makes gaps too narrow, so the real layer may have one.", "The cell given is the layer's magnetic one, with 2 times the area of its chemical cell.", "The remaining notes are on the crystal's structure and ground state.", "The magnetic order is undecided, since the lowest states are too close to rank with confidence."]}, "run_times": {"this_property": ["r²SCAN+rVV10 single point, 13 runs (12 atoms, spin-polarised): from 28 s (49 k-points, cell with vacuum) to 2.4 min (588 k-points) on 16 vCPUs (AMD EPYC), summing to 20 min.", "r²SCAN+rVV10 relaxation in a fixed cell, 6 runs (12 atoms, 49 k-points, spin-polarised, cell with vacuum): from 35 s (4 steps) to 47 s (5 steps) on 16 vCPUs (AMD EPYC), summing to 4.1 min.", "r²SCAN+rVV10 single point with band energies, 3 runs (12 atoms, 64 k-points, spin-polarised, cell with vacuum): from 45 s (bands at 11 k-points) to 93 s (bands at 104 k-points) on 16 vCPUs (AMD EPYC), summing to 3.1 min.", "Together these used 7.1 vCPU-hours."]}}